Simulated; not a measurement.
{"formula": "SrCN2", "space_group": "Pnma", "property": "electric field gradients and quadrupole couplings", "method": {"name": "r²SCAN", "program": "dft", "known_error": "In our tests on 74 crystals, 83 quadrupole couplings of various elements lay typically 10% from the measured ones, and within 25% four times in five, though small ones can be far off."}, "notes": ["The gradients are for atoms at rest. Vzz is the tensor's principal value of largest size. A coupling is the size of eQVzz/h, for the isotope's tabulated quadrupole moment Q (Stone, IAEA, INDC(NDS)-0833, 2021). A site's number counts its element's sites in the structure's order.", "The remaining notes are on the crystal's structure and ground state.", "The gap in r²SCAN is typically 20 to 30% too narrow, by our tests."], "caution": "Some of these results are doubtful; see the notes after them.", "structure": {"cell": {"a": 12.448, "b": 3.966, "c": 5.401}, "sites": [["Sr", "4c", 0.1308, 0.25, 0.1131], ["C", "4c", 0.377, 0.25, 0.1143], ["N", "4c", 0.3274, 0.25, 0.9168], ["N", "4c", 0.4234, 0.25, 0.3151]], "relaxed_in": "r²SCAN", "starting_structure": "a calculated one from the Materials Project"}, "values": {"sites": {"Sr": {"Vzz_1e21_V_per_m2": -2.99, "asymmetry": 0.99, "isotope": "87Sr", "quadrupole_coupling_size_MHz": 22.0, "highest_NQR_line_MHz": 3.36}, "C": {"Vzz_1e21_V_per_m2": -4.14, "asymmetry": 0.0}, "N1": {"Vzz_1e21_V_per_m2": 1.44, "asymmetry": 0.05, "Vzz_axis": "towards a neighbouring C", "isotope": "14N", "quadrupole_coupling_size_MHz": 0.713, "highest_NQR_line_MHz": 0.543}, "N2": {"Vzz_1e21_V_per_m2": 1.27, "asymmetry": 0.28, "Vzz_axis": "towards a neighbouring C", "isotope": "14N", "quadrupole_coupling_size_MHz": 0.63, "highest_NQR_line_MHz": 0.516}}}, "ground_state": {"method": "r²SCAN", "program": "dft", "energy_above_hull_meV_per_atom": 0, "magnetic_order": "none"}, "notes_on_the_results": {"notes": ["By Löwdin's projections, N1's p orbital along the axis of Vzz holds 1.33 electrons, and the two across it 1.40 each on average; N2's p orbital along the axis of Vzz holds 1.33 electrons, and the two across it 1.40 each on average. These counts move charge from anions to cations, so they compare only between sites with like neighbours, and to about 0.03 electron. In our tests an imbalance of under 0.2 electron followed the gradient poorly.", "Where the asymmetry is near 1, Vzz's sign and axis say little."]}, "run_times": {"this_property": ["r²SCAN single point with electric field gradients (16 atoms, 140 k-points): 11 s on 4 vCPUs (AMD EPYC).", "r²SCAN single point (16 atoms, 140 k-points): 14 s on 4 vCPUs (AMD EPYC).", "Together these used 1.7 vCPU-minutes."]}}